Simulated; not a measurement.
{"series": "on several surfaces: first Ta(NMe₂)₅ binds at X–H and loses NMe₂ as HNMe₂; and in this step H₂O replaces the grafted group's NMe₂ with OH, releasing HNMe₂", "what_changes": "the surface", "about": "These values are gathered from the members' own records, and the series may have further members that aren't given here. A pair of members is compared in the methods that have both. The methods disagree on it if two put it in opposite orders, each by more than any stated margin, and it's otherwise too close to tell if one is within that margin. Signs are counted likewise. A percentage is null where the mean size is within the margin. Agreement between methods doesn't show that they're right.", "quantities": [{"quantity": "the barrier from the lowest earlier minimum on the surface to the saddle, in eV", "methods_and_checks": ["Plane-wave PAW DFT on slabs in the DFT code, with no zero-point terms. A learned potential proposed the structures, r²SCAN+rVV10 converged them, and any other method is a single point on those. This sort of step missed our check against measurements. Against 4 measured apparent activation energies, of silanes with silica's OH and of water with Al–CH₃, with zero-point terms added, r²SCAN+rVV10 was off by 0.27 eV on average (31% of their mean size), and too low in 2. On the same structures the error was 0.26 eV (30%) in HSE06-D3(BJ), 0.28 eV (33%) in rev-vdW-DF2, 0.48 eV (56%) in RPBE. Of 5 differences over 0.3 eV between those cases, r²SCAN+rVV10 had the right sign in 3, and was off by 0.45 eV (55%) on average. One reference was measured in supercritical CO₂, and one is our slope through two measured rates. No barrier of a metal precursor, or on a nitride, was checked. As a rough test of energies, one molecule's ligand exchanges in r²SCAN+rVV10 released this share of a whole cycle's measured heat, which includes the film's condensation: 72% for Al₂O₃. RPBE has no dispersion term, so can put a state that dispersion binds, as it does a large adsorbed molecule, far too high. The methods' agreement is therefore also counted without it."], "members": [{"member": "amorphous InGaZnO₄ with 6.9 OH per nm²", "note": "Its value was withheld."}, {"member": "amorphous Ta₂O₅ with 4.7 OH per nm²", "note": "Its own record lists a doubt. Its largest rise ends at a product far above its lowest. It lies at whichever site of one amorphous patch its own search chose, so a difference from another member can be that of their sites.", "r²SCAN+rVV10": 0.02, "HSE06-D3(BJ)": 0.04, "rev-vdW-DF2": 0.0, "RPBE": 0.0, "ωB97M-V": 0.09}, {"member": "hydroxylated hexagonal La₂O₃(0001), with 10.0 OH per nm²", "note": "Its own record lists a doubt. It counts from the gas bound at another site.", "r²SCAN+rVV10": 0.83, "HSE06-D3(BJ)": 0.94, "rev-vdW-DF2": 0.86, "RPBE": 0.88, "ωB97M-V": 0.83}, {"member": "hydroxylated monoclinic HfO₂(-111), with 2.3 terminal OH and 2.3 bridging OH per nm²", "note": "Its value was withheld."}, {"member": "α-cristobalite SiO₂(101) with 4.9 single silanols per nm²", "r²SCAN+rVV10": 0.3, "HSE06-D3(BJ)": 0.44, "rev-vdW-DF2": 0.34, "RPBE": 0.62, "ωB97M-V": 0.34}], "agreement": {"margin": 0.03, "all methods but RPBE": {"on_each_member's_sign": {"agree": 2, "disagree": 0, "too_close_to_tell": 1}, "on_each_pair's_order": {"agree": 3, "disagree": 0}}, "all methods": {"on_each_member's_sign": {"agree": 2, "disagree": 0, "too_close_to_tell": 1}, "on_each_pair's_order": {"agree": 3, "disagree": 0}}, "HSE06-D3(BJ) against r²SCAN+rVV10": {"on_each_member's_sign": {"agree": 2, "disagree": 0, "too_close_to_tell": 1}, "on_each_pair's_order": {"agree": 3, "disagree": 0}, "mean_difference": 0.09, "mean_absolute_difference_as_percent_of_the_mean_size": 23.5, "mean_absolute_difference_in_changes_between_members_as_percent_of_their_mean_size": 14.8}, "rev-vdW-DF2 against r²SCAN+rVV10": {"on_each_member's_sign": {"agree": 2, "disagree": 0, "too_close_to_tell": 1}, "on_each_pair's_order": {"agree": 3, "disagree": 0}, "mean_difference": 0.0167, "mean_absolute_difference_as_percent_of_the_mean_size": 7.8, "mean_absolute_difference_in_changes_between_members_as_percent_of_their_mean_size": 7.4}, "ωB97M-V against r²SCAN+rVV10": {"on_each_member's_sign": {"agree": 2, "disagree": 0, "too_close_to_tell": 1}, "on_each_pair's_order": {"agree": 3, "disagree": 0}, "mean_difference": 0.0367, "mean_absolute_difference_as_percent_of_the_mean_size": 9.6, "mean_absolute_difference_in_changes_between_members_as_percent_of_their_mean_size": 8.6}, "RPBE against r²SCAN+rVV10": {"on_each_member's_sign": {"agree": 2, "disagree": 0, "too_close_to_tell": 1}, "on_each_pair's_order": {"agree": 3, "disagree": 0}, "mean_difference": 0.117, "mean_absolute_difference_as_percent_of_the_mean_size": 33.9, "mean_absolute_difference_in_changes_between_members_as_percent_of_their_mean_size": 42.0}}}, {"quantity": "the largest rise on the whole way from the reactants to the products, any desorption included, in eV", "methods_and_checks": ["Plane-wave PAW DFT on slabs in the DFT code, with no zero-point terms. A learned potential proposed the structures, r²SCAN+rVV10 converged them, and any other method is a single point on those. This sort of step missed our check against measurements. Against 4 measured apparent activation energies, of silanes with silica's OH and of water with Al–CH₃, with zero-point terms added, r²SCAN+rVV10 was off by 0.27 eV on average (31% of their mean size), and too low in 2. On the same structures the error was 0.26 eV (30%) in HSE06-D3(BJ), 0.28 eV (33%) in rev-vdW-DF2, 0.48 eV (56%) in RPBE. Of 5 differences over 0.3 eV between those cases, r²SCAN+rVV10 had the right sign in 3, and was off by 0.45 eV (55%) on average. One reference was measured in supercritical CO₂, and one is our slope through two measured rates. No barrier of a metal precursor, or on a nitride, was checked. As a rough test of energies, one molecule's ligand exchanges in r²SCAN+rVV10 released this share of a whole cycle's measured heat, which includes the film's condensation: 72% for Al₂O₃. RPBE has no dispersion term, so can put a state that dispersion binds, as it does a large adsorbed molecule, far too high. The methods' agreement is therefore also counted without it."], "members": [{"member": "amorphous InGaZnO₄ with 6.9 OH per nm²", "note": "Its value was withheld."}, {"member": "amorphous Ta₂O₅ with 4.7 OH per nm²", "note": "Its own record lists a doubt. Its largest rise ends at a product far above its lowest. It lies at whichever site of one amorphous patch its own search chose, so a difference from another member can be that of their sites.", "r²SCAN+rVV10": 0.94, "HSE06-D3(BJ)": 0.85, "rev-vdW-DF2": 0.81, "RPBE": 0.55, "ωB97M-V": 1.03}, {"member": "hydroxylated hexagonal La₂O₃(0001), with 10.0 OH per nm²", "note": "Its own record lists a doubt. It counts from the gas bound at another site.", "r²SCAN+rVV10": 0.83, "HSE06-D3(BJ)": 0.94, "rev-vdW-DF2": 0.86, "RPBE": 0.88, "ωB97M-V": 0.83}, {"member": "hydroxylated monoclinic HfO₂(-111), with 2.3 terminal OH and 2.3 bridging OH per nm²", "note": "Its value was withheld."}, {"member": "α-cristobalite SiO₂(101) with 4.9 single silanols per nm²", "r²SCAN+rVV10": 1.02, "HSE06-D3(BJ)": 0.93, "rev-vdW-DF2": 0.92, "RPBE": 0.62, "ωB97M-V": 1.05}], "agreement": {"margin": 0.03, "all methods but RPBE": {"on_each_member's_sign": {"agree": 3, "disagree": 0}, "on_each_pair's_order": {"agree": 0, "disagree": 1, "too_close_to_tell": 2}}, "all methods": {"on_each_member's_sign": {"agree": 3, "disagree": 0}, "on_each_pair's_order": {"agree": 0, "disagree": 2, "too_close_to_tell": 1}}, "HSE06-D3(BJ) against r²SCAN+rVV10": {"on_each_member's_sign": {"agree": 3, "disagree": 0}, "on_each_pair's_order": {"agree": 1, "disagree": 1, "too_close_to_tell": 1}, "mean_difference": -0.0233, "mean_absolute_difference_as_percent_of_the_mean_size": 10.4, "mean_absolute_difference_in_changes_between_members_as_percent_of_their_mean_size": 105.3}, "rev-vdW-DF2 against r²SCAN+rVV10": {"on_each_member's_sign": {"agree": 3, "disagree": 0}, "on_each_pair's_order": {"agree": 2, "disagree": 1}, "mean_difference": -0.0667, "mean_absolute_difference_as_percent_of_the_mean_size": 9.3, "mean_absolute_difference_in_changes_between_members_as_percent_of_their_mean_size": 84.2}, "ωB97M-V against r²SCAN+rVV10": {"on_each_member's_sign": {"agree": 3, "disagree": 0}, "on_each_pair's_order": {"agree": 2, "disagree": 0, "too_close_to_tell": 1}, "mean_difference": 0.04, "mean_absolute_difference_as_percent_of_the_mean_size": 4.3, "mean_absolute_difference_in_changes_between_members_as_percent_of_their_mean_size": 47.4}, "RPBE against r²SCAN+rVV10": {"on_each_member's_sign": {"agree": 3, "disagree": 0}, "on_each_pair's_order": {"agree": 1, "disagree": 2}, "mean_difference": -0.247, "mean_absolute_difference_as_percent_of_the_mean_size": 30.1, "mean_absolute_difference_in_changes_between_members_as_percent_of_their_mean_size": 236.8}}}, {"quantity": "the saddle's energy from the gas, in eV", "methods_and_checks": ["Plane-wave PAW DFT on slabs in the DFT code, with no zero-point terms. A learned potential proposed the structures, r²SCAN+rVV10 converged them, and any other method is a single point on those. This sort of step missed our check against measurements. Against 4 measured apparent activation energies, of silanes with silica's OH and of water with Al–CH₃, with zero-point terms added, r²SCAN+rVV10 was off by 0.27 eV on average (31% of their mean size), and too low in 2. On the same structures the error was 0.26 eV (30%) in HSE06-D3(BJ), 0.28 eV (33%) in rev-vdW-DF2, 0.48 eV (56%) in RPBE. Of 5 differences over 0.3 eV between those cases, r²SCAN+rVV10 had the right sign in 3, and was off by 0.45 eV (55%) on average. One reference was measured in supercritical CO₂, and one is our slope through two measured rates. No barrier of a metal precursor, or on a nitride, was checked. As a rough test of energies, one molecule's ligand exchanges in r²SCAN+rVV10 released this share of a whole cycle's measured heat, which includes the film's condensation: 72% for Al₂O₃. RPBE has no dispersion term, so can put a state that dispersion binds, as it does a large adsorbed molecule, far too high. The methods' agreement is therefore also counted without it."], "members": [{"member": "amorphous InGaZnO₄ with 6.9 OH per nm²", "note": "Its value was withheld."}, {"member": "amorphous Ta₂O₅ with 4.7 OH per nm²", "note": "Its own record lists a doubt. Its largest rise ends at a product far above its lowest. It lies at whichever site of one amorphous patch its own search chose, so a difference from another member can be that of their sites.", "r²SCAN+rVV10": -0.18, "HSE06-D3(BJ)": -0.06, "rev-vdW-DF2": -0.06, "RPBE": 0.55, "ωB97M-V": -0.03}, {"member": "hydroxylated hexagonal La₂O₃(0001), with 10.0 OH per nm²", "note": "Its own record lists a doubt.", "r²SCAN+rVV10": -0.05, "HSE06-D3(BJ)": 0.13, "rev-vdW-DF2": 0.08, "RPBE": 0.61, "ωB97M-V": 0.05}, {"member": "hydroxylated monoclinic HfO₂(-111), with 2.3 terminal OH and 2.3 bridging OH per nm²", "note": "Its value was withheld."}, {"member": "α-cristobalite SiO₂(101) with 4.9 single silanols per nm²", "r²SCAN+rVV10": -0.4, "HSE06-D3(BJ)": -0.24, "rev-vdW-DF2": -0.28, "RPBE": 0.28, "ωB97M-V": -0.31}], "agreement": {"margin": 0.03, "all methods but RPBE": {"on_each_member's_sign": {"agree": 1, "disagree": 1, "too_close_to_tell": 1}, "on_each_pair's_order": {"agree": 3, "disagree": 0}}, "all methods": {"on_each_member's_sign": {"agree": 0, "disagree": 3}, "on_each_pair's_order": {"agree": 3, "disagree": 0}}, "HSE06-D3(BJ) against r²SCAN+rVV10": {"on_each_member's_sign": {"agree": 2, "disagree": 1}, "on_each_pair's_order": {"agree": 3, "disagree": 0}, "mean_difference": 0.153, "mean_absolute_difference_as_percent_of_the_mean_size": 73.0, "mean_absolute_difference_in_changes_between_members_as_percent_of_their_mean_size": 17.1}, "rev-vdW-DF2 against r²SCAN+rVV10": {"on_each_member's_sign": {"agree": 2, "disagree": 1}, "on_each_pair's_order": {"agree": 3, "disagree": 0}, "mean_difference": 0.123, "mean_absolute_difference_as_percent_of_the_mean_size": 58.7, "mean_absolute_difference_in_changes_between_members_as_percent_of_their_mean_size": 2.9}, "ωB97M-V against r²SCAN+rVV10": {"on_each_member's_sign": {"agree": 1, "disagree": 1, "too_close_to_tell": 1}, "on_each_pair's_order": {"agree": 3, "disagree": 0}, "mean_difference": 0.113, "mean_absolute_difference_as_percent_of_the_mean_size": 54.0, "mean_absolute_difference_in_changes_between_members_as_percent_of_their_mean_size": 17.1}, "RPBE against r²SCAN+rVV10": {"on_each_member's_sign": {"agree": 0, "disagree": 3}, "on_each_pair's_order": {"agree": 3, "disagree": 0}, "mean_difference": 0.69, "mean_absolute_difference_as_percent_of_the_mean_size": 328.6, "mean_absolute_difference_in_changes_between_members_as_percent_of_their_mean_size": 20.0}}}, {"quantity": "the adsorption energy, in eV", "methods_and_checks": ["Plane-wave PAW DFT on slabs in the DFT code, with no zero-point terms. A learned potential proposed the structures, r²SCAN+rVV10 converged them, and any other method is a single point on those. This sort of step missed our check against measurements. Against 4 measured apparent activation energies, of silanes with silica's OH and of water with Al–CH₃, with zero-point terms added, r²SCAN+rVV10 was off by 0.27 eV on average (31% of their mean size), and too low in 2. On the same structures the error was 0.26 eV (30%) in HSE06-D3(BJ), 0.28 eV (33%) in rev-vdW-DF2, 0.48 eV (56%) in RPBE. Of 5 differences over 0.3 eV between those cases, r²SCAN+rVV10 had the right sign in 3, and was off by 0.45 eV (55%) on average. One reference was measured in supercritical CO₂, and one is our slope through two measured rates. No barrier of a metal precursor, or on a nitride, was checked. As a rough test of energies, one molecule's ligand exchanges in r²SCAN+rVV10 released this share of a whole cycle's measured heat, which includes the film's condensation: 72% for Al₂O₃. RPBE has no dispersion term, so can put a state that dispersion binds, as it does a large adsorbed molecule, far too high. The methods' agreement is therefore also counted without it."], "members": [{"member": "amorphous InGaZnO₄ with 6.9 OH per nm²", "note": "Its own record lists a doubt. In its adsorbed state a bond of the surface's own has already changed. It lies at whichever site of one amorphous patch its own search chose, so a difference from another member can be that of their sites.", "r²SCAN+rVV10": -0.91, "HSE06-D3(BJ)": -0.87, "rev-vdW-DF2": -0.76, "RPBE": -0.22}, {"member": "amorphous Ta₂O₅ with 4.7 OH per nm²", "note": "Its own record lists a doubt. In its adsorbed state a bond of the surface's own has already changed. Its largest rise ends at a product far above its lowest. It lies at whichever site of one amorphous patch its own search chose, so a difference from another member can be that of their sites.", "r²SCAN+rVV10": -0.2, "HSE06-D3(BJ)": -0.1, "rev-vdW-DF2": -0.07, "RPBE": 0.55, "ωB97M-V": -0.12}, {"member": "hydroxylated hexagonal La₂O₃(0001), with 10.0 OH per nm²", "note": "Its own record lists a doubt.", "r²SCAN+rVV10": -0.89, "HSE06-D3(BJ)": -0.81, "rev-vdW-DF2": -0.79, "RPBE": -0.27, "ωB97M-V": -0.78}, {"member": "hydroxylated monoclinic HfO₂(-111), with 2.3 terminal OH and 2.3 bridging OH per nm²", "note": "Its own record lists a doubt.", "r²SCAN+rVV10": -1.09, "HSE06-D3(BJ)": -0.97, "rev-vdW-DF2": -0.91, "RPBE": -0.3, "ωB97M-V": -1.07}, {"member": "α-cristobalite SiO₂(101) with 4.9 single silanols per nm²", "r²SCAN+rVV10": -0.7, "HSE06-D3(BJ)": -0.68, "rev-vdW-DF2": -0.63, "RPBE": -0.34, "ωB97M-V": -0.65}], "agreement": {"margin": 0.03, "all methods but RPBE": {"on_each_member's_sign": {"agree": 5, "disagree": 0}, "on_each_pair's_order": {"agree": 9, "disagree": 0, "too_close_to_tell": 1}}, "all methods": {"on_each_member's_sign": {"agree": 4, "disagree": 1}, "on_each_pair's_order": {"agree": 5, "disagree": 4, "too_close_to_tell": 1}}, "HSE06-D3(BJ) against r²SCAN+rVV10": {"on_each_member's_sign": {"agree": 5, "disagree": 0}, "on_each_pair's_order": {"agree": 9, "disagree": 0, "too_close_to_tell": 1}, "mean_difference": 0.072, "mean_absolute_difference_as_percent_of_the_mean_size": 9.5, "mean_absolute_difference_in_changes_between_members_as_percent_of_their_mean_size": 13.1}, "rev-vdW-DF2 against r²SCAN+rVV10": {"on_each_member's_sign": {"agree": 5, "disagree": 0}, "on_each_pair's_order": {"agree": 9, "disagree": 0, "too_close_to_tell": 1}, "mean_difference": 0.126, "mean_absolute_difference_as_percent_of_the_mean_size": 16.6, "mean_absolute_difference_in_changes_between_members_as_percent_of_their_mean_size": 13.6}, "ωB97M-V against r²SCAN+rVV10": {"on_each_member's_sign": {"agree": 4, "disagree": 0}, "on_each_pair's_order": {"agree": 6, "disagree": 0}, "mean_difference": 0.065, "mean_absolute_difference_as_percent_of_the_mean_size": 9.0, "mean_absolute_difference_in_changes_between_members_as_percent_of_their_mean_size": 10.5}, "RPBE against r²SCAN+rVV10": {"on_each_member's_sign": {"agree": 4, "disagree": 1}, "on_each_pair's_order": {"agree": 5, "disagree": 3, "too_close_to_tell": 2}, "mean_difference": 0.642, "mean_absolute_difference_as_percent_of_the_mean_size": 84.7, "mean_absolute_difference_in_changes_between_members_as_percent_of_their_mean_size": 49.7}}}, {"quantity": "the reaction energy, in eV", "methods_and_checks": ["Plane-wave PAW DFT on slabs in the DFT code, with no zero-point terms. A learned potential proposed the structures, r²SCAN+rVV10 converged them, and any other method is a single point on those. This sort of step missed our check against measurements. Against 4 measured apparent activation energies, of silanes with silica's OH and of water with Al–CH₃, with zero-point terms added, r²SCAN+rVV10 was off by 0.27 eV on average (31% of their mean size), and too low in 2. On the same structures the error was 0.26 eV (30%) in HSE06-D3(BJ), 0.28 eV (33%) in rev-vdW-DF2, 0.48 eV (56%) in RPBE. Of 5 differences over 0.3 eV between those cases, r²SCAN+rVV10 had the right sign in 3, and was off by 0.45 eV (55%) on average. One reference was measured in supercritical CO₂, and one is our slope through two measured rates. No barrier of a metal precursor, or on a nitride, was checked. As a rough test of energies, one molecule's ligand exchanges in r²SCAN+rVV10 released this share of a whole cycle's measured heat, which includes the film's condensation: 72% for Al₂O₃. RPBE has no dispersion term, so can put a state that dispersion binds, as it does a large adsorbed molecule, far too high. The methods' agreement is therefore also counted without it."], "members": [{"member": "amorphous InGaZnO₄ with 6.9 OH per nm²", "note": "Its own record lists a doubt. It lies at whichever site of one amorphous patch its own search chose, so a difference from another member can be that of their sites.", "r²SCAN+rVV10": -0.68, "HSE06-D3(BJ)": -0.67, "rev-vdW-DF2": -0.65, "RPBE": -1.19}, {"member": "amorphous Ta₂O₅ with 4.7 OH per nm²", "note": "Its own record lists a doubt. Its largest rise ends at a product far above its lowest. It lies at whichever site of one amorphous patch its own search chose, so a difference from another member can be that of their sites.", "r²SCAN+rVV10": -0.81, "HSE06-D3(BJ)": -0.75, "rev-vdW-DF2": -0.8, "RPBE": -1.44, "ωB97M-V": -0.72}, {"member": "hydroxylated hexagonal La₂O₃(0001), with 10.0 OH per nm²", "note": "Its own record lists a doubt.", "r²SCAN+rVV10": -1.23, "HSE06-D3(BJ)": -1.11, "rev-vdW-DF2": -1.14, "RPBE": -1.42, "ωB97M-V": -1.19}, {"member": "hydroxylated monoclinic HfO₂(-111), with 2.3 terminal OH and 2.3 bridging OH per nm²", "note": "Its own record lists a doubt. In RPBE another of its products lies lower.", "r²SCAN+rVV10": -1.54, "HSE06-D3(BJ)": -1.53, "rev-vdW-DF2": -1.45, "RPBE": -1.79, "ωB97M-V": -1.47}, {"member": "α-cristobalite SiO₂(101) with 4.9 single silanols per nm²", "r²SCAN+rVV10": -0.67, "HSE06-D3(BJ)": -0.66, "rev-vdW-DF2": -0.64, "RPBE": -1.23, "ωB97M-V": -0.6}], "agreement": {"margin": 0.03, "all methods but RPBE": {"on_each_member's_sign": {"agree": 5, "disagree": 0}, "on_each_pair's_order": {"agree": 9, "disagree": 0, "too_close_to_tell": 1}}, "all methods": {"on_each_member's_sign": {"agree": 5, "disagree": 0}, "on_each_pair's_order": {"agree": 8, "disagree": 0, "too_close_to_tell": 2}}, "HSE06-D3(BJ) against r²SCAN+rVV10": {"on_each_member's_sign": {"agree": 5, "disagree": 0}, "on_each_pair's_order": {"agree": 9, "disagree": 0, "too_close_to_tell": 1}, "mean_difference": 0.042, "mean_absolute_difference_as_percent_of_the_mean_size": 4.3, "mean_absolute_difference_in_changes_between_members_as_percent_of_their_mean_size": 11.8}, "rev-vdW-DF2 against r²SCAN+rVV10": {"on_each_member's_sign": {"agree": 5, "disagree": 0}, "on_each_pair's_order": {"agree": 9, "disagree": 0, "too_close_to_tell": 1}, "mean_difference": 0.05, "mean_absolute_difference_as_percent_of_the_mean_size": 5.1, "mean_absolute_difference_in_changes_between_members_as_percent_of_their_mean_size": 9.6}, "ωB97M-V against r²SCAN+rVV10": {"on_each_member's_sign": {"agree": 4, "disagree": 0}, "on_each_pair's_order": {"agree": 6, "disagree": 0}, "mean_difference": 0.0675, "mean_absolute_difference_as_percent_of_the_mean_size": 6.4, "mean_absolute_difference_in_changes_between_members_as_percent_of_their_mean_size": 5.0}, "RPBE against r²SCAN+rVV10": {"on_each_member's_sign": {"agree": 5, "disagree": 0}, "on_each_pair's_order": {"agree": 8, "disagree": 0, "too_close_to_tell": 2}, "mean_difference": -0.428, "mean_absolute_difference_as_percent_of_the_mean_size": 43.4, "mean_absolute_difference_in_changes_between_members_as_percent_of_their_mean_size": 52.0}}}]}